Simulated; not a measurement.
{"formula": "Na2C2O4N8·3H2O", "space_group": "C2", "property": "Pockels effect", "method": {"name": "r²SCAN perturbation theory for χ⁽²⁾, the Raman tensors, the Born charges and the vibrations at Γ, in a clamped cell at 0 K and at low optical frequency", "program": "The DFT code, with our own scripts for combining those by Veithen, Gonze and Ghosez's formula", "known_error": "In our tests on ten bulk crystals with gaps over 1.5 eV in r²SCAN, a main entry was typically 16% from the measured one and 0.6 to 1.3 times it, but three or four times off against films of AlN and GaN, and other entries were rougher."}, "notes": ["r is in Voigt's notation, with x along a, y along b and z normal to both. Symmetry gives the entries that aren't listed, and all change sign in the inverted crystal.", "Each largest value is over all polarisations of the light and directions of the field. The field's sense, which isn't given, is the one that makes r positive, and its parts' signs follow that.", "A field E changes the refractive index n by −n³rE/2.", "The groups that contain hydrogen are held in one orientation here. In a real crystal such groups often turn or are disordered, which can average their share of the effect away.", "The electrons' and the ions' parts are given for the six largest entries only.", "The remaining notes are on the crystal's structure and ground state.", "The gap in r²SCAN is typically 20 to 30% too narrow, by our tests."], "values": {"largest_r_pm_per_V": 3.05, "largest_n3r_pm_per_V": 16.7, "largest_n3r_over_the_permittivity_along_the_field_pm_per_V": 2.94, "of_the_largest_r": {"light_polarised": "at θ = 53° from z and φ = 124° from x", "field": "at θ = 60° from z and φ = 165° from x", "electrons_part_pm_per_V": 0.95, "ions_part_pm_per_V": 2.1, "clamped_permittivity_along_the_field": 6.99, "vibrations_that_give_most": [{"frequency_cm-1": 86, "part_pm_per_V": 0.96, "kinetic_energy": "68% on N and 19% on O"}, {"frequency_cm-1": 133, "part_pm_per_V": 0.46, "kinetic_energy": "46% on O, 31% on N and 19% on Na"}]}, "of_the_largest_n3r": {"light_polarised": "at θ = 60° from z and φ = 143° from x", "field": "at θ = 61° from z and φ = 158° from x", "refractive_index": 1.838, "r_pm_per_V": 2.7, "electrons_part_pm_per_V": 1.04, "ions_part_pm_per_V": 1.66, "vibrations_that_give_most": [{"frequency_cm-1": 86, "part_pm_per_V": 0.57, "kinetic_energy": "68% on N and 19% on O"}, {"frequency_cm-1": 99, "part_pm_per_V": 0.34, "kinetic_energy": "60% on O and 33% on N"}]}, "of_the_largest_n3r_over_the_permittivity": {"light_polarised": "at θ = 52° from z and φ = 157° from x", "field": "at θ = 56° from z and φ = 105° from x", "refractive_index": 1.88, "r_pm_per_V": 2.03, "electrons_part_pm_per_V": 0.63, "ions_part_pm_per_V": 1.41, "clamped_permittivity_along_the_field": 4.6, "vibrations_that_give_most": [{"frequency_cm-1": 106, "part_pm_per_V": 0.54, "kinetic_energy": "74% on O and 19% on N"}, {"frequency_cm-1": 1423, "part_pm_per_V": -0.32, "kinetic_energy": "72% on N and 22% on O"}]}, "r_pm_per_V": {"r41": 2.04, "r52": 1.75, "r61": -1.57, "r43": -1.18, "r22": 1.13, "r63": 0.98, "r32": -0.97, "r12": 0.54}, "electrons_parts_pm_per_V": {"r41": 0.65, "r52": 0.48, "r61": -0.94, "r43": 0.11, "r22": 1.43, "r63": 0.58}, "ions_parts_pm_per_V": {"r41": 1.39, "r52": 1.27, "r61": -0.63, "r43": -1.29, "r22": -0.3, "r63": 0.4}, "refractive_indices_for_light_polarised": {"at θ = 21° from z and φ = 0° from x": 1.389, "along b": 1.583, "at θ = 69° from z and φ = 180° from x": 2.036}}, "structure": {"cell": {"a": 8.803, "b": 12.433, "c": 6.102, "beta": 129.2}, "sites": [["Na", "4c", 0.2286, 0, 0.5855], ["C", "4c", 0.1064, 0.2753, 0.4206], ["O", "2a", 0, 0.5868, 0], ["O", "4c", 0.0937, 0.9613, 0.8202], ["O", "4c", 0.1599, 0.7394, 0.8611], ["O", "4c", 0.2474, 0.1152, 0.2826], ["N", "4c", 0.0524, 0.3721, 0.4602], ["N", "4c", 0.0564, 0.1808, 0.4633], ["N", "4c", 0.2097, 0.2928, 0.3265], ["N", "4c", 0.2353, 0.7123, 0.7481], ["H", "4c", 0.0571, 0.6347, 0.9425], ["H", "4c", 0.1342, 0.8866, 0.8726], ["H", "4c", 0.1565, 1.0028, 0.9919]], "relaxed_in": "r²SCAN", "starting_structure": "a measured one from the Crystallography Open Database"}, "ground_state": {"method": "r²SCAN", "program": "dft", "energy_above_hull_meV_per_atom": 477, "magnetic_order": "none"}, "notes_on_the_results": {"notes": ["The electrons' response keeps r²SCAN's own gap, which is about 1.8 eV on its k-mesh, though a mesh can miss the band edges. The cell is clamped, as above its acoustic resonances, so the part that a piezoelectric strain adds is left out.", "An assumed error of 0.06 eV/Å² in the force constants could change the largest r by about 0.38 pm/V."]}, "run_times": {"this_property": ["r²SCAN DFPT Raman tensors and χ⁽²⁾ with their ground state (25 atoms, 4×4×4 k-mesh, further k-points of its own for the field's response): 86 s on 16 vCPUs (AMD EPYC).", "r²SCAN DFPT Γ-point phonons, permittivity and Born charges with their ground state (25 atoms, 60 k-points, further k-points of its own for the field's response): 83 s on 16 vCPUs (AMD EPYC).", "Together these used 45 vCPU-minutes."]}}